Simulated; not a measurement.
{"formula": "VSbO4", "space_group": "Pnna", "property": "phonon spectrum", "method": {"name": "harmonic phonons by finite displacements in r²SCAN", "program": "Our DFT code for the forces and phonopy 4.13 for the interpolation, with our own scripts for the force constants and sums", "known_error": "In our tests of r²SCAN, 11 of 136 crystals with a measured structure had an imaginary mode, and in 7 crystals whose lowest mode was at 20i to 73i cm⁻¹, VASP's lay within 9 cm⁻¹ of it."}, "notes": ["The force constants are from frozen waves at 8 distinct wavevectors, on a superlattice that is at least 9 Å across.", "The LO–TO splitting is from Born charges and ε∞ found by perturbation theory in our DFT code with r²SCAN.", "The zone's boundary is listed only where a wave doubles the cell.", "The dispersion's lines are in the reciprocal axes of the conventional cell, and run from Γ up to the wave that doubles the primitive cell. A point with * is interpolated, which is least sure for the lowest branches, and can make a real mode imaginary. At ζ = 0 the longitudinal modes have their shift for that direction. On a superlattice under 10 Å across, a low mode with * can be off by half or more, as one was in our test of HfVGe.", "A negative frequency is an imaginary one.", "Wavevectors q are in the reciprocal axes of the conventional cell.", "The values leave out spin–orbit coupling.", "The remaining notes are on the crystal's structure and ground state.", "The gap in r²SCAN is typically 20 to 30% too narrow, by our tests."], "caution": "Some of these results are doubtful; see the notes after them.", "values": {"has_imaginary_modes": true, "most_imaginary_frequency_cm-1": -15, "most_imaginary_at": "Γ", "highest_frequency_cm-1": 951, "optical_frequencies_at_gamma_cm-1": [-15, 56, 80, 89, 96, 106, 114, 116, 119, 147, 153, 154, 156, 156, 185, 191, 192, 194, 198, 209, 221, 233, 233, 247, 254, 276, 276, 282, 293, 306, 324, 324, 324, 332, 334, 337, 360, 382, 382, 384, 388, 401, 402, 425, 430, 430, 433, 456, 462, 471, 471, 486, 508, 553, 572, 583, 599, 643, 662, 693, 706, 712, 720, 810, 811, 869, 901, 950, 951], "frequencies_at_zone_boundary_cm-1": {"q = (0, 1/2, 0)": [21, 21, 45, 45, 80, 80, 84, 84, 92, 92, 122, 122, 144, 144, 171, 171, 181, 181, 192, 192, 202, 202, 219, 219, 231, 231, 261, 261, 282, 282, 293, 293, 311, 311, 325, 325, 332, 332, 363, 363, 383, 383, 393, 393, 408, 408, 428, 428, 431, 431, 459, 459, 479, 479, 509, 509, 572, 572, 630, 630, 666, 666, 703, 703, 714, 714, 810, 810, 898, 898, 951, 951], "q = (1/2, 0, 1/2)": [56, 56, 72, 72, 101, 101, 105, 105, 147, 147, 157, 157, 175, 175, 190, 190, 194, 194, 204, 204, 207, 207, 208, 208, 243, 243, 248, 248, 282, 282, 286, 286, 313, 313, 314, 314, 334, 334, 343, 343, 370, 370, 383, 383, 398, 398, 411, 411, 440, 440, 471, 471, 490, 490, 493, 493, 534, 534, 564, 564, 673, 673, 686, 686, 764, 764, 766, 766, 933, 933, 942, 942], "q = (0, 1/2, 1/2)": [56, 56, 76, 76, 86, 86, 114, 114, 126, 126, 129, 129, 149, 149, 160, 160, 170, 170, 204, 204, 215, 215, 220, 220, 246, 246, 256, 256, 267, 267, 272, 272, 318, 318, 318, 318, 336, 336, 343, 343, 349, 349, 387, 387, 409, 409, 423, 423, 426, 426, 472, 472, 478, 478, 481, 481, 545, 545, 600, 600, 618, 618, 690, 690, 830, 830, 845, 845, 919, 919, 921, 921], "q = (1/2, 0, 0)": [58, 58, 68, 68, 93, 93, 116, 116, 130, 130, 136, 136, 140, 140, 178, 178, 182, 182, 198, 198, 210, 210, 218, 218, 228, 228, 234, 234, 251, 251, 268, 268, 306, 306, 321, 321, 356, 356, 357, 357, 370, 370, 371, 371, 407, 407, 416, 416, 432, 432, 478, 478, 479, 479, 539, 539, 539, 539, 578, 578, 659, 659, 674, 674, 792, 792, 812, 812, 917, 917, 930, 930], "q = (0, 0, 1/2)": [61, 61, 83, 83, 94, 94, 96, 96, 107, 107, 140, 140, 140, 140, 170, 170, 187, 187, 188, 188, 211, 211, 228, 228, 233, 233, 264, 264, 266, 266, 278, 278, 312, 312, 323, 323, 332, 332, 344, 344, 353, 353, 388, 388, 413, 413, 421, 421, 425, 425, 468, 468, 472, 472, 513, 513, 520, 520, 598, 598, 622, 622, 690, 690, 830, 830, 845, 845, 913, 913, 928, 928], "q = (1/2, 1/2, 1/2)": [62, 62, 69, 69, 89, 89, 126, 126, 151, 151, 156, 156, 160, 160, 185, 185, 195, 195, 201, 201, 209, 209, 216, 216, 246, 246, 258, 258, 269, 269, 289, 289, 304, 304, 322, 322, 340, 340, 344, 344, 373, 373, 373, 373, 402, 402, 411, 411, 433, 433, 461, 461, 481, 481, 502, 502, 536, 536, 582, 582, 656, 656, 695, 695, 760, 760, 770, 770, 934, 934, 941, 941], "q = (1/2, 1/2, 0)": [80, 80, 80, 80, 89, 89, 89, 89, 126, 126, 126, 126, 170, 170, 170, 170, 192, 192, 192, 192, 214, 214, 214, 214, 223, 223, 223, 223, 261, 261, 261, 261, 315, 315, 315, 315, 357, 357, 357, 357, 369, 369, 369, 369, 412, 412, 412, 412, 453, 453, 453, 453, 507, 507, 507, 507, 564, 564, 564, 564, 668, 668, 668, 668, 802, 802, 802, 802, 923, 923, 923, 923]}, "dispersion_cm-1": {"(ζ, 0, 0)": {"ζ = 0": [-15, 0, 0, 0, 56, 79, 89, 96, 106, 114, 119, 137, 147, 153, 155, 156, 156, 185, 192, 193, 194, 198, 209, 221, 233, 233, 247, 254, 276, 276, 282, 293, 306, 324, 324, 324, 332, 334, 337, 371, 382, 384, 386, 388, 401, 402, 430, 430, 433, 456, 462, 471, 471, 486, 508, 527, 553, 572, 583, 599, 643, 664, 693, 706, 712, 720, 811, 869, 893, 901, 950, 951], "ζ = 1/4*": [20, 41, 57, 59, 74, 91, 107, 109, 113, 117, 128, 141, 143, 147, 151, 161, 169, 189, 189, 194, 195, 207, 212, 228, 232, 237, 243, 249, 255, 272, 277, 283, 295, 308, 321, 332, 343, 343, 347, 372, 374, 381, 381, 385, 388, 397, 425, 429, 436, 439, 473, 473, 477, 482, 518, 531, 548, 559, 577, 615, 622, 653, 697, 700, 725, 744, 848, 861, 874, 906, 943, 947], "ζ = 1/2": [58, 58, 68, 68, 93, 93, 116, 116, 130, 130, 136, 136, 140, 140, 178, 178, 182, 182, 198, 198, 210, 210, 218, 218, 228, 228, 234, 234, 251, 251, 268, 268, 306, 306, 321, 321, 356, 356, 357, 357, 370, 370, 371, 371, 407, 407, 416, 416, 432, 432, 478, 478, 479, 479, 539, 539, 539, 539, 578, 578, 659, 659, 674, 674, 792, 792, 812, 812, 917, 917, 930, 930]}, "(0, ζ, 0)": {"ζ = 0": [0, 0, 0, 20, 56, 79, 89, 98, 106, 114, 116, 119, 147, 153, 154, 156, 183, 185, 191, 192, 194, 209, 221, 233, 233, 247, 254, 257, 276, 281, 282, 293, 306, 324, 324, 324, 334, 337, 360, 371, 382, 382, 384, 388, 401, 425, 427, 430, 430, 433, 456, 462, 471, 471, 486, 553, 572, 583, 599, 643, 662, 672, 693, 706, 712, 720, 809, 811, 896, 901, 950, 951], "ζ = 1/4*": [14, 21, 24, 44, 56, 80, 87, 90, 95, 112, 120, 131, 131, 147, 160, 172, 183, 186, 187, 192, 193, 212, 221, 221, 231, 239, 257, 262, 278, 284, 285, 297, 302, 322, 324, 327, 330, 336, 361, 368, 383, 384, 386, 395, 399, 420, 427, 429, 430, 433, 458, 461, 474, 481, 484, 539, 572, 574, 614, 640, 663, 670, 696, 708, 710, 718, 810, 811, 897, 900, 951, 951], "ζ = 1/2": [21, 21, 45, 45, 80, 80, 84, 84, 92, 92, 122, 122, 144, 144, 171, 171, 181, 181, 192, 192, 202, 202, 219, 219, 231, 231, 261, 261, 282, 282, 293, 293, 311, 311, 325, 325, 332, 332, 363, 363, 383, 383, 393, 393, 408, 408, 428, 428, 431, 431, 459, 459, 479, 479, 509, 509, 572, 572, 630, 630, 666, 666, 703, 703, 714, 714, 810, 810, 898, 898, 951, 951]}, "(0, 0, ζ)": {"ζ = 0": [-15, 0, 0, 0, 56, 79, 89, 96, 106, 114, 116, 119, 153, 154, 156, 156, 166, 185, 191, 192, 194, 198, 209, 227, 233, 233, 247, 254, 276, 276, 287, 293, 306, 324, 324, 332, 334, 337, 341, 360, 382, 382, 384, 388, 402, 407, 425, 430, 430, 433, 460, 462, 471, 471, 486, 508, 553, 583, 599, 637, 643, 662, 693, 706, 720, 809, 811, 869, 881, 901, 950, 951], "ζ = 1/4*": [33, 48, 61, 61, 70, 82, 97, 102, 106, 114, 122, 127, 131, 155, 157, 167, 176, 183, 192, 196, 198, 214, 222, 224, 242, 242, 242, 243, 272, 279, 280, 286, 291, 321, 331, 333, 340, 343, 343, 347, 363, 364, 390, 395, 397, 409, 412, 422, 426, 442, 465, 468, 468, 471, 493, 515, 544, 551, 583, 620, 622, 635, 695, 706, 796, 821, 839, 857, 879, 900, 944, 946], "ζ = 1/2": [61, 61, 83, 83, 94, 94, 96, 96, 107, 107, 140, 140, 140, 140, 170, 170, 187, 187, 188, 188, 211, 211, 228, 228, 233, 233, 264, 264, 266, 266, 278, 278, 312, 312, 323, 323, 332, 332, 344, 344, 353, 353, 388, 388, 413, 413, 421, 421, 425, 425, 468, 468, 472, 472, 513, 513, 520, 520, 598, 598, 622, 622, 690, 690, 830, 830, 845, 845, 913, 913, 928, 928]}}, "density_of_states": {"bin_width_cm-1": 50, "percent_of_modes": [1, 8, 8, 10, 10, 7, 9, 8, 7, 7, 4, 3, 2, 3, 1, 2, 2, 2, 4, 0], "percent_imaginary": "<0.1"}, "mean_frequency_cm-1": null, "zero_point_energy_meV_per_atom": null, "vibrational_entropy_J_per_K_mol_atoms": null, "isochoric_heat_capacity_J_per_K_mol_atoms": null}, "structure": {"cell": {"a": 5.531, "b": 11.317, "c": 4.79}, "sites": [["V", "4d", 0.1555, 0.25, 0.25], ["Sb", "4c", 0.25, 0, 0.7019], ["O", "8e", 0.0789, 0.0986, 0.4105], ["O", "8e", 0.1602, 0.7021, 0.4982]], "relaxed_in": "r²SCAN", "starting_structure": "a guess, made by putting other elements into another crystal's structure, and relaxing or resizing it with learned potentials"}, "ground_state": {"method": "r²SCAN", "program": "our DFT code", "energy_above_hull_meV_per_atom": 22, "magnetic_order": "none"}, "notes_on_the_results": {"notes": ["There are imaginary modes at 1 of the 8 wavevectors that were calculated. The lowest calculated mode is 15i cm⁻¹ at Γ. It has 56% of its kinetic energy on O and 42% on Sb. O moves furthest. So the crystal would probably distort at 0 K, unless zero-point motion prevents it. Heat can make such a structure stable, which harmonic phonons can't show.", "The optical frequencies at Γ are without the shift of the longitudinal modes, which takes none above the highest.", "The sums over the modes don't count as values, since they need every mode to be real. With every imaginary mode taken as a real one of the same size, the sums over the zone give a mean frequency of 373 cm⁻¹, a zero-point energy of 69.5 meV per atom, and at 298 K an entropy of 19.8 and a heat capacity of 18.7 J/(K·mol of atoms).", "The remaining notes are on the crystal's structure and ground state.", "The crystal lies 22 meV per atom above another structure of this formula, one from the Materials Project in space group I4_1md."]}, "run_times": {"this_property": ["Our DFT code, r²SCAN single point (24 atoms, 96 k-points): 38 s on 4 vCPUs (Intel Xeon).", "Our DFT code, r²SCAN single point, 87 runs: from 14 s (24 atoms, 96 k-points) to 94 s (48 atoms, 48 k-points) on 16 vCPUs, summing to 64 min.", "Our DFT code, r²SCAN DFPT permittivity and Born charges with their ground state (24 atoms, 48 k-points, further k-points of its own for the field's response): 19 s on 16 vCPUs (AMD EPYC).", "phonopy, phonon spectrum and thermal properties from given force constants (24 atoms): 4 s on 4 vCPUs (AMD EPYC).", "phonopy, phonon density of states from given force constants (24 atoms): 2 s on 4 vCPUs (AMD EPYC).", "phonopy, phonon dispersion from given force constants (24 atoms): 1 s on 4 vCPUs (AMD EPYC).", "Together these used 17 vCPU-hours."]}}